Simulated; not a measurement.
{"formula": "KMnInF6", "space_group": "P-31c", "property": "effective masses", "method": {"name": "r²SCAN+U without spin–orbit coupling or phonons, as the bare bands' conductivity masses, averaged over each edge's carriers at 300 K", "program": "The DFT code and BoltzTraP2 26.3.1"}, "notes": ["A carrier's mass is the harmonic mean over directions.", "The distance to the next band is the least at one k-point, among the states within 0.1 eV of the edge.", "A density-of-states mass is that of one band with both spins which would hold as many carriers.", "Spin–orbit coupling on its heavy atoms can change the masses markedly.", "The moments are held in their order, which a real crystal may have lost at 300 K. Another order, even of nearly the same energy, can halve or double a heavy mass.", "Values are capped at 50 mₑ. A heavier mass is only rough, and the interpolation's noise can make it far too light.", "These masses can depend strongly on the U, and with the same U two codes differed by a quarter in one of our tests. Real carriers in such a crystal may hop as small polarons, which are left out.", "The remaining notes are on the crystal's structure and ground state.", "In our tests on five chlorides and bromides, the gap in r²SCAN with a U was up to 1.5 eV too narrow. We have tested no fluoride, whose gap may be several eV too narrow.", "r²SCAN+U can choose the wrong magnetic order, or give one to a crystal that really has none."], "caution": "Some of these results are doubtful; see the notes after them.", "structure": {"cell": {"a": 5.667, "c": 11.02}, "sites": [["K", "2b", 0, 0, 0], ["Mn", "2c", "1/3", "2/3", 0.25], ["In", "2d", "2/3", "1/3", 0.25], ["F", "12i", 0.0057, 0.3766, 0.6483]], "relaxed_in": "r²SCAN+U (U = 1.7 eV on Mn)", "starting_structure": "a calculated one from the Alexandria database"}, "values": {"electron_mass_mₑ": 0.64, "electron_masses_by_direction_mₑ": {"in the ab plane": 0.6, "along c": 0.75}, "electron_density_of_states_mass_mₑ": 0.4, "effective_density_of_conduction_states_at_300_K_per_cm3": 6.4e+18, "conduction_bottom_at": "Γ", "distance_to_the_next_conduction_band_of_its_spin_eV": 0.63, "distance_to_the_conduction_bottom_of_the_other_spin_eV": 0.21, "hole_mass_mₑ": "over 50", "hole_masses_by_direction_mₑ": {"in the ab plane": 40, "along c": "over 50"}, "hole_density_of_states_mass_mₑ": 26, "effective_density_of_valence_states_at_300_K_per_cm3": 3.4e+21, "valence_top_at": "Γ", "distance_to_the_next_valence_band_of_its_spin_eV": 0.0, "distance_to_the_valence_top_of_the_other_spin_eV": 2.93}, "ground_state": {"method": "r²SCAN+U", "program": "dft", "energy_above_hull_meV_per_atom": 25, "magnetic_order": "ferromagnetic", "kind_of_order_is_decided_in_this_method": false}, "notes_on_the_results": {"notes": ["Holes, whose edge lies at Γ: 40.5 mₑ in the ab plane and 310 along c, with a harmonic mean of 57. Their density-of-states mass, that of one band with both spins which would hold as many carriers as all their valleys do, is 26.3 mₑ. Two bands of one spin meet at the edge, to within 5 meV. The other spin's edge lies about 2.93 eV lower.", "The remaining notes are on the crystal's structure and ground state.", "The magnetic order is undecided, since the lowest states are too close to rank with confidence.", "The gap depends on the order: in r²SCAN+U and on the same k-points, another state, with opposed spins and no net moment, has a gap that is 0.11 eV wider."], "on_the_method": {"known_error": "We have no test on magnets or on bands as narrow as its holes', whose masses depend strongly on the functional and the U, and whose real carriers often hop as small polarons."}}, "run_times": {"this_property": ["r²SCAN+U single point with band energies, 6 runs (18 atoms, 196 k-points, spin-polarised): from 18 s (bands at 1 k-point) to 2.5 min (bands at 320 k-points) on 16 vCPUs (Intel Xeon), summing to 4.7 min.", "BoltzTraP2, band interpolation and Boltzmann transport (18 atoms, 7 bands, 128 irreducible k-points): 5 s on 4 vCPUs (AMD EPYC).", "Together these used 76 vCPU-minutes."]}}